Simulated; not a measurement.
{"formula": "La16Al13", "space_group": "P-62m", "property": "surface energy and work function", "of": {"face": "(1 0 -1 1)", "terminations": ["LaAl, with La at 0.34 Å beneath it as cut", "La, with Al at 0.15 Å beneath it as cut"]}, "method": {"name": "r²SCAN on a slab", "program": "dft", "known_error": "In our r²SCAN tests on four faces of Fe and Ni, work functions were 0.25 to 1.0 eV too low, and Fe's mean surface energy matched measurement; other magnets' are untested."}, "notes": ["The slab was started in the crystal's magnetic order, and no other was tried at the face.", "The surface stress is rough: in our test on one face of a metal, it went from 0.8 to 1.9 N/m with the mesh and the thickness.", "The slab's two sides differ, so its energy and stress are their means, and any pair of numbers is in the order of the terminations.", "The slab is bare and stoichiometric. A learned potential (PET-OMat) chose its cut and starting positions, from which r²SCAN relaxed it, with its middle held. A reconstruction may have been missed, and no other thickness was tried."], "caution": "The crystal's structure or ground state is in some doubt; see the notes after the results.", "structure": {"cell": {"a": 9.184, "c": 11.231}, "sites": [["La", "3f", 0.263, 0, 0], ["La", "3g", 0.7712, 0, 0.5], ["La", "4h", "1/3", "2/3", 0.3364], ["La", "6i", 0.6116, 0, 0.1643], ["Al", "2c", "1/3", "2/3", 0], ["Al", "2e", 0, 0, 0.2371], ["Al", "3g", 0.4206, 0, 0.5], ["Al", "6i", 0.2849, 0, 0.2907]], "relaxed_in": "r²SCAN", "starting_structure": "a measured one from the Crystallography Open Database", "slab": {"atoms": 58, "thickness_A": 13.0, "surface_cell": {"a": 9.18, "b": 14.51, "gamma": 71.5}}}, "values": {"mean_surface_energy_J_per_m2": 1.02, "work_function_eV": [3.25, 3.22], "mean_tensile_surface_stress_averaged_over_directions_N_per_m": 0.7, "outer_atoms_move_out_from_slab_middle_A": [{"La": -0.19, "Al": -0.29}, {"La": -0.2}]}, "ground_state": {"method": "r²SCAN", "program": "dft", "energy_above_hull_meV_per_atom": 5, "magnetic_order": "ferrimagnetic", "kind_of_order_is_decided_in_this_method": false}, "notes_on_the_results": {"notes": ["The cut breaks 22.9 La–Al (3.27 to 3.78 Å), 10.3 La–La (3.44 to 4.05 Å) and 2.4 Al–Al (2.66 to 2.68 Å) bonds per nm², for the two new faces together.", "Another cut of this face gives 1.03 J/m², as the mean of its two sides.", "The remaining notes are on the crystal's structure and ground state.", "The magnetic order is undecided, since the lowest states are too close to rank with confidence. DFT often gives a metal weak moments that the real one lacks, so this one's may not be real."]}, "run_times": {"this_property": ["The learned potential PET-OMat, first guess at the structure, which DFT may not use (29 atoms): 8 s on 4 vCPUs (AMD EPYC).", "The learned potential PET-OMat, screening and relaxations of candidate slabs, 4 runs: from 37 s (at most 96 atoms, 1 face) to 2.5 min (at most 96 atoms, 8 faces) on 16 vCPUs, summing to 5.8 min.", "r²SCAN relaxation in a fixed cell, 4 runs (spin-polarised, cell with vacuum): from 2.0 min (29 atoms, 16 k-points, 7 steps) to 16 min (58 atoms, 12 k-points, 5 steps) on 16 vCPUs (AMD EPYC), summing to 41 min.", "r²SCAN single point, 7 runs (spin-polarised): from 1.7 min (29 atoms, 36 k-points, cell with vacuum) to 17 min (58 atoms, 24 k-points, cell with vacuum) on 16 vCPUs (AMD EPYC), summing to 69 min.", "Together these used 31 vCPU-hours.", "These runs were for 4 cuts of its faces together."]}}